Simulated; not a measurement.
{"series": "Capture at the (+2/+1) level of C on a cation's site, in several hosts", "what_changes": "the host", "about": "These values are gathered from the members' own records, and the series may have further members that aren't given here. A pair of members is compared in the methods that have both. The methods disagree on it if two put it in opposite orders, each by more than any stated margin, and it's otherwise too close to tell if one is within that margin. Signs are counted likewise. A percentage is null where the mean size is within the margin. Agreement between methods doesn't show that they're right.", "quantities": [{"quantity": "the level above the valence band, in eV", "methods_and_checks": ["DFT, in supercells of 120 to 224 sites, with the screened hybrid HSE06, r²SCAN with 1/ε∞ of exact exchange (DD-r²SCAN), the middle-range hybrid HISS and plain r²SCAN. Each has its own band edges and its own curves, along the line between the two charges' minima. A small v is a vacancy. HSE06's levels passed their lab check, missing 55 measured ones, mostly in Si, Ge and GaN, by 0.13 eV on average (10% of the gap), while HISS's and r²SCAN's failed it. HSE06's differences within a host missed by 0.14 eV, nearly their own mean size, its only three in oxides were about 0.4 eV too shallow, and no gate oxide or silicon nitride was checked."], "members": [{"member": "C_La in hexagonal La₂O₃", "note": "Its own record has further notes. The search for starts, in HSE06 or r²SCAN, met a state well under its own lowest C_La(+2), at this charge or another, in which the host had rearranged further or another defect had formed. That state wasn't taken as a start.", "HSE06": 0.64, "DD-r²SCAN": 1.09, "HISS": 1.07, "r²SCAN": 0.02}, {"member": "C_Al in wurtzite AlN", "note": "Its own record has further notes. It's outside the gap in r²SCAN.", "HSE06": 0.32, "DD-r²SCAN": 1.03, "HISS": 0.94, "r²SCAN": -0.12}, {"member": "C_Al in α-Al₂O₃", "HSE06": 0.62, "DD-r²SCAN": 1.69, "HISS": 1.14, "r²SCAN": 0.02}], "agreement": {"margin": 0.03, "all methods": {"on_each_member's_sign": {"agree": 0, "disagree": 1, "too_close_to_tell": 2}, "on_each_pair's_order": {"agree": 2, "disagree": 0, "too_close_to_tell": 1}}, "DD-r²SCAN against HSE06": {"on_each_member's_sign": {"agree": 3, "disagree": 0}, "on_each_pair's_order": {"agree": 2, "disagree": 0, "too_close_to_tell": 1}, "mean_difference": 0.743, "mean_absolute_difference_as_percent_of_the_mean_size": 141.1, "mean_absolute_difference_in_changes_between_members_as_percent_of_their_mean_size": 193.7}, "HISS against HSE06": {"on_each_member's_sign": {"agree": 3, "disagree": 0}, "on_each_pair's_order": {"agree": 2, "disagree": 0, "too_close_to_tell": 1}, "mean_difference": 0.523, "mean_absolute_difference_as_percent_of_the_mean_size": 99.4, "mean_absolute_difference_in_changes_between_members_as_percent_of_their_mean_size": 59.4}, "r²SCAN against HSE06": {"on_each_member's_sign": {"agree": 0, "disagree": 1, "too_close_to_tell": 2}, "on_each_pair's_order": {"agree": 2, "disagree": 0, "too_close_to_tell": 1}, "mean_difference": -0.553, "mean_absolute_difference_as_percent_of_the_mean_size": 105.1, "mean_absolute_difference_in_changes_between_members_as_percent_of_their_mean_size": 56.2}}}, {"quantity": "the mean of the two charges' relaxation energies, in eV", "methods_and_checks": ["DFT, in supercells of 120 to 224 sites, with the screened hybrid HSE06, r²SCAN with 1/ε∞ of exact exchange (DD-r²SCAN), the middle-range hybrid HISS and plain r²SCAN. Each has its own band edges and its own curves, along the line between the two charges' minima. A small v is a vacancy. These missed their lab check: 20 in HSE06, mostly in GaN, were too large by 0.17 eV on average (53% of their mean), as an offset and not a factor, though changes within a host were good to 28%."], "members": [{"member": "C_La in hexagonal La₂O₃", "note": "Its own record has further notes. HSE06's, DD-r²SCAN's and r²SCAN's rest on an extended curve.", "HSE06": 1.3, "DD-r²SCAN": 1.33, "HISS": 1.34}, {"member": "C_Al in wurtzite AlN", "note": "Its own record has further notes. HSE06's, DD-r²SCAN's, HISS's and r²SCAN's rest on an extended curve.", "HISS": 2.18}, {"member": "C_Al in α-Al₂O₃", "note": "HSE06's and r²SCAN's rest on an extended curve.", "HSE06": 1.36, "DD-r²SCAN": 1.63, "HISS": 1.62, "r²SCAN": 0.91}]}, {"quantity": "the classical barrier to capturing a hole, in eV, where the level is in the gap and the curves give one under 2.5", "methods_and_checks": ["DFT, in supercells of 120 to 224 sites, with the screened hybrid HSE06, r²SCAN with 1/ε∞ of exact exchange (DD-r²SCAN), the middle-range hybrid HISS and plain r²SCAN. Each has its own band edges and its own curves, along the line between the two charges' minima. A small v is a vacancy. These missed their lab check: half of 16 in HSE06 were 0.12 to 2.3 eV where the measured activation energy is under 0.09, so a high one doesn't show that the real capture is slow."], "members": [{"member": "C_La in hexagonal La₂O₃", "note": "Its own record has further notes. HSE06's, DD-r²SCAN's and r²SCAN's rest on an extended curve.", "HSE06": 0.06, "DD-r²SCAN": 0.0, "HISS": 0.01}, {"member": "C_Al in wurtzite AlN", "note": "Its own record has further notes."}, {"member": "C_Al in α-Al₂O₃", "note": "HSE06's, DD-r²SCAN's and r²SCAN's rest on an extended curve.", "HSE06": 0.09, "DD-r²SCAN": 0.0, "HISS": 0.03}]}]}